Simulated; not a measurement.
{"formula": "K2PbHgI4", "space_group": "C2/m", "property": "refractive index and optical absorption", "method": {"name": "r²SCAN+rVV10 by independent particles, moved to HSE06's gap, without excitons, local fields, phonons or spin–orbit coupling", "program": "dft", "known_error": "In our tests on 54 crystals with direct gaps over 1.2 eV, it missed the refractive index measured below the gap by 3% on average, while Abbe numbers were about a quarter too high, and absorption near the edge was often only half the measured."}, "notes": ["If p, d or f levels of Pb, Hg and I form a band edge, spin–orbit coupling mixes them, which can brighten a weak or forbidden transition, though not one that parity forbids, and can shrink the spread between polarisations.", "The onsets share the error of HSE06's gap. In our tests on ten halides of Tl or Pb, HSE06 without spin–orbit coupling missed the measured gap by 0.3 eV on average, either way.", "If this is a halide perovskite, its gap with the coupling is far too narrow: in our tests by 0.5 eV with germanium, and in static cubic cells by 1.1 to 2.1 with tin and 1.5 with lead.", "Coordinates of k are in the reciprocal axes of the conventional cell.", "The remaining notes are on the crystal's structure and ground state.", "Without spin–orbit coupling, the gap in r²SCAN+rVV10 of a halide of Tl or Pb is typically about 10% too narrow.", "With spin–orbit coupling a gap in r²SCAN+rVV10 is usually too narrow, so it needn't be nearer the real one than the gap without."], "caution": "Some of these results are doubtful; see the notes after them.", "values": {"refractive_index_at_long_wavelengths": 2.15, "electronic_permittivity": 4.64, "refractive_index_at_589_nm": 2.28, "refractive_index_at_589_nm_by_polarisation": {"at 13° from a": 2.25, "along b": 2.29, "at 32° from c": 2.31}, "birefringence_at_long_wavelengths": 0.045, "birefringence_at_589_nm": 0.056, "abbe_number": 12, "onset_of_direct_absorption_at_1_per_μm_eV": 3.29, "onset_above_band_gap_eV": 0.23, "onset_of_direct_absorption_at_10_per_μm_eV": 3.94, "direct_absorption_at_589_nm_per_μm": 0, "efficiency_of_an_ideal_solar_cell_0.5_μm_thick_by_direct_absorption_percent": 2.5}, "structure": {"cell": {"a": 14.682, "b": 4.784, "c": 9.734, "beta": 109.24}, "sites": [["K", "4i", 0.1968, 0, 0.7063], ["Pb", "2a", 0, 0, 0], ["Hg", "2d", 0, 0.5, 0.5], ["I", "4i", 0.1415, 0, 0.3281], ["I", "4i", 0.3735, 0, 0.0749]], "relaxed_in": "r²SCAN+rVV10", "starting_structure": "a calculated one from the Alexandria database"}, "ground_state": {"method": "r²SCAN+rVV10", "program": "dft", "energy_above_hull_meV_per_atom": 64, "magnetic_order": "none"}, "notes_on_the_results": {"notes": ["Every transition is moved up by 0.33 eV, which makes the least direct gap 3.11 eV, as in HSE06. The band gap in HSE06 is 3.06 eV, and without phonons nothing is absorbed between the two.", "The transition across r²SCAN+rVV10's least direct gap, at the zone-boundary point k = (1, 0, 0), is weak: its Kane energy 2|p|²/m is 0.50 eV, as a mean over polarisations. The first transition at that point whose mean Kane energy is 1 eV or more lies 0.64 eV higher.", "Some polarisation reaches 1 per μm at 3.12 eV, and at 3.44 eV all of them do, a spread of 0.32 eV. The first polarisation lies at 33° from c and the last nearly perpendicular to the ab plane, 57° apart.", "Up to 10 eV, the mean ε₂, smoothed by 0.1 eV, has peaks of 9.1 at 5.2 eV and 3.9 at 8.3 eV.", "Sunlight (AM1.5G) offers 1.6 mA/cm² above the band gap of 3.06 eV, of which a film 500 nm thick on a mirror, with no reflection at its front, absorbs 1.0 by direct transitions. With only the radiative loss of a perfect absorber with that gap, a film's efficiency would be 2.5%.", "Spin–orbit coupling, which is left out, narrows the least direct gap by 0.66 eV, and may move the onsets by as much. The Abbe number would be lower, with the edge so near to blue light. A solar cell's efficiency could be far from this one."]}, "run_times": {"this_property": ["HSE06 single point with band energies (8 atoms, 36 k-points, bands at 7 k-points): 29 s on 16 vCPUs (Intel Xeon).", "r²SCAN+rVV10 single point with independent-particle optics (8 atoms, 60 k-points, 115 bands, k·p interpolation between the k-points): 84 s on 4 vCPUs (Intel Xeon).", "r²SCAN+rVV10 single point with independent-particle optics (8 atoms, 60 k-points, 1 k-point for the optics, 22 empty bands): 46 s on 4 vCPUs (Intel Xeon).", "Together these used 16 vCPU-minutes."]}}